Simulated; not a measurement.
{"formula": "SrPd2Ge", "space_group": "R-3m", "property": "Bader charges", "method": {"name": "r²SCAN, with Bader's analysis of the density", "program": "our DFT code", "known_error": "In our tests on over 100 crystals, our DFT code's and VASP's mean charges of an element differed by 0.01 e in the median, and by about 0.3 e at most, in perchlorates, where our DFT code's match a calculation with all the electrons."}, "notes": ["A Bader charge is not an oxidation state: in a salt it's usually smaller, and in an alloy it also counts how the atoms share the space.", "Our own script averages the atoms' charges, and gives any maximum of the density on a bond between two like atoms of a non-metal or metalloid to those atoms.", "Electrons between the atoms, as in an electride, count as an atom's unless the density has a maximum there."], "values": {"mean_charges_e": {"Sr": 1.42, "Pd": -0.67, "Ge": -0.07}, "mean_basin_volumes_Å3": {"Sr": 20.0, "Pd": 23.1, "Ge": 21.2}}, "structure": {"cell": {"a": 4.374, "c": 15.834}, "sites": [["Sr", "3a", 0, 0, 0], ["Pd", "6c", 0, 0, 0.1981], ["Ge", "3b", 0, 0, 0.5]], "relaxed_in": "r²SCAN", "starting_structure": "a calculated one from the Alexandria database"}, "ground_state": {"method": "r²SCAN", "program": "our DFT code", "energy_above_hull_meV_per_atom": 45, "magnetic_order": "none"}, "notes_on_the_results": {"notes": ["The remaining notes are on the crystal's structure and ground state.", "Another structure of this formula, one from Alexandria in space group Pnma, lies 40 meV per atom below the crystal."]}, "run_times": {"this_property": ["Our DFT code, r²SCAN single point with Bader charges (4 atoms, 2,560 k-points): 32 s on 4 vCPUs (Intel Xeon)."]}}